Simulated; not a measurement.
{"formula": "Ba2FeRuO6", "space_group": "Fm-3m", "property": "orbital make-up of the electronic states", "method": {"name": "r²SCAN+U (U = 2.5 eV on Fe), with Löwdin's projections of the states", "program": "our DFT code", "known_error": "In our tests on eleven compounds of Cr to Ni, VASP's U, which acts on other orbitals than our DFT code's, gave the d states 1 to 9 points more of the valence edge, in one made the lowest empty state another band's, and moved the d states' centre up by up to 0.4 eV and the anion's p down by up to 0.6 in the five where those were compared, while another choice of orbitals often changes a share by 10 to 60% of itself."}, "notes": ["Our DFT code projects the states on free atoms' orbitals, made orthogonal by Löwdin's method, and our own script averages over energy, so counts and shares are approximate.", "A shell's centre is the mean energy of the middle 80% of its filled states, over all its element's atoms, and its marks are the means around their 10% and 90% points. Its count includes its share of the bonds, so a formally empty shell has one too.", "What a shell has below the lowest energy that is counted, as in the 2s bands of N, O and F, is left out, so its count can be short.", "Energies are from the valence-band top, and states are counted down to −12 eV, or −17 for Ba 5p. A shell may have gaps between its marks, so its centre is a mean and needn't be a level. Weight in a distant band can pull a mark far out, and the centre too.", "The U lowers the filled states of the shell that it acts on and raises the empty ones, so these figures depend on its size.", "The shares of the highest filled and the lowest empty state are means over any states that are degenerate with them. Those within 0.3 eV can differ, since a flatter band nearby can outweigh that state.", "The rest of the states lies in shells that aren't named, such as most elements' outer s, or in no orbital, as between the atoms. Most metals' empty p shells aren't projected on, so their neighbours' counts and shares take in part of that weight.", "The empty d shell of Ba is projected on for the shares, and not for the counts.", "The d shell of Ba is wide enough to take in part of the neighbours' states, so its weight in the filled states can be too high.", "These states are calculated without spin–orbit coupling, which would split Ba 5p.", "The remaining notes are on the crystal's structure and ground state.", "r²SCAN+U can choose the wrong magnetic order, or give one to a crystal that really has none."], "caution": "The crystal's structure or ground state is in some doubt; see the notes after the results.", "values": {"filled_shells": {"Ba 5p": {"electrons_per_atom": 5.9, "centre_eV": -10.62, "lower_mark_eV": -11.0, "upper_mark_eV": -8.8}, "Fe 3d": {"electrons_per_atom": 5.7, "centre_eV": -6.12, "lower_mark_eV": -7.3, "upper_mark_eV": -2.1}, "Ru 4d": {"electrons_per_atom": 5.6, "centre_eV": -4.06, "lower_mark_eV": -6.2, "upper_mark_eV": -0.3}, "O 2p": {"electrons_per_atom": 5.1, "centre_eV": -2.63, "lower_mark_eV": -5.7, "upper_mark_eV": -0.8}}, "shares_within_0.3_eV_of_the_valence_band_top_percent": {"O 2p": 57, "Ru 4d": 36, "Ba 5d": 3, "Fe 3d": 1, "the rest": 3}, "shares_within_0.3_eV_of_the_conduction_band_bottom_percent": {"Ru 4d": 52, "O 2p": 28, "Fe 3d": 14, "Ba 5d": 3, "the rest": 2}, "shares_of_the_highest_filled_state_percent": {"O 2p": 60, "Ru 4d": 35, "Ba 5d": 3, "the rest": 2}, "shares_of_the_lowest_empty_state_percent": {"Ru 4d": 57, "O 2p": 24, "Fe 3d": 12, "Ba 5d": 5, "the rest": 2}}, "structure": {"cell": {"a": 8.026}, "sites": [["Ba", "8c", 0.25, 0.25, 0.25], ["Fe", "4a", 0, 0, 0], ["Ru", "4b", 0.5, 0.5, 0.5], ["O", "24e", 0.2544, 0, 0]], "relaxed_in": "r²SCAN+U (U = 2.5 eV on Fe)", "starting_structure": "a calculated one from the Alexandria database"}, "ground_state": {"method": "r²SCAN+U", "program": "our DFT code", "energy_above_hull_meV_per_atom": 0, "magnetic_order": "antiferromagnetic"}, "notes_on_the_results": {"notes": ["The highest energy at which Ba 5p holds most of the states is −10.23 eV, and the next band begins 2.85 eV above that.", "The remaining notes are on the crystal's structure and ground state.", "In its magnetic order, a distortion shifts atoms by up to 0.05 Å, which is averaged out in the structure that is given.", "The crystal has moments on Ru, which has no U, and in our tests on such compounds the gap in r²SCAN+U was typically a third of HSE06's.", "The ground state leaves out spin–orbit coupling, which is strong on Ru, and can change or remove the moments, and with them the order and any gap."]}, "run_times": {"this_property": ["Our DFT code, r²SCAN+U single point with density of states, 2 runs (20 atoms, 5×5×5 k-mesh, 12×12×12 k-mesh for the density of states, spin-polarised): 2.2 to 2.9 min each on 16 vCPUs (AMD EPYC).", "Of these, the runs added for the analysis of the shells (methods run: r²SCAN+U) used 35 vCPU-minutes.", "Of these, the runs added for the analysis of the band edges (methods run: r²SCAN+U) used 46 vCPU-minutes.", "A calculation may also rest on runs that weren't added for it."]}}